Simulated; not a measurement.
{"formula": "Ho3Ir", "space_group": "Pnma", "property": "Mössbauer parameters", "of": {"nucleus": "193Ir"}, "method": {"name": "r²SCAN", "program": "our DFT code", "known_error": "These runs use's own PAW data, which differ from the ground state's."}, "notes": ["Spin–orbit coupling is left out, which can move the gradients at and beside Ir. In our tests it moved some heavy elements' by next to nothing, and Bi's in Bi₂Se₃ by over half.", "The remaining notes are on the crystal's structure and ground state.", "Ho is calculated as trivalent, with its 4f electrons held in the core, so their moment and levels are left out. Its PAW file is pslibrary's, regenerated with an added f projector that was set by agreement with VASP.", "The ground state's values with spin–orbit coupling are our DFT code's without it, plus the changes that VASP finds in r²SCAN, since our DFT code can't add it with our PAW files that hold 4f electrons in the core."], "values": {"sites": {"Ir": {"isomer_shift_mm_per_s": 2.73, "quadrupole_splitting_mm_per_s": 3.07, "Vzz_1e21_V_per_m2": 19.8, "asymmetry": 0.19, "Vzz_axis": "at 15° to its shortest bond (to Ho)"}}}, "structure": {"cell": {"a": 7.161, "b": 9.101, "c": 6.386}, "sites": [["Ho", "4c", 0.0364, 0.25, 0.1264], ["Ho", "8d", 0.1753, 0.0625, 0.6771], ["Ir", "4c", 0.3868, 0.25, 0.9616]], "relaxed_in": "r²SCAN", "starting_structure": "a calculated one from the Materials Project"}, "ground_state": {"method": "r²SCAN", "program": "our DFT code", "energy_above_hull_meV_per_atom": null, "magnetic_order_without_4f_moments": null}, "notes_on_the_results": {"notes": ["The parameters are for atoms at rest. Velocities are for the γ ray of 73 keV. The splitting has the sign of eQVzz, for the ground level's tabulated quadrupole moment Q of +751 mb (Stone, IAEA, INDC(NDS)-0833, 2021).", "By Löwdin's projections in our DFT code, Ir's d orbitals hold 8.12 electrons, and dxy + dx²−y² − (dxz + dyz)/2 − dz² is 0.00, with z along the axis of Vzz. These counts move charge from anions to cations, so they compare only between sites with like neighbours, and to about 0.03 electron. A positive imbalance makes Vzz more positive, but uneven p orbitals, which aren't counted, often outweigh it.", "The isomer shift is against Ir metal, from the density at the nucleus by a straight line that is fitted to the measured shifts of 7 sites. So few sites make the known error itself unsure, and five of them are complex ions, which we calculated in salts of our own choice. Any hyperfine field from the 4f moments of Ho is left out.", "The remaining notes are on the crystal's structure and ground state.", "We don't give the energy above the hull, which is in doubt."]}, "run_times": {"this_property": ["Our DFT code, r²SCAN single point with electric field gradients (16 atoms, 420 k-points): 3.3 min on 4 vCPUs (Intel Xeon).", "Our DFT code, r²SCAN single point with electric field gradients on a coarser k-mesh as a check (16 atoms, 240 k-points): 2.4 min on 4 vCPUs (Intel Xeon).", "Our DFT code, r²SCAN single point (16 atoms, 240 k-points): 29 s on 16 vCPUs (AMD EPYC).", "Together these used 30 vCPU-minutes."]}}